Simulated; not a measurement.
{"material": "amorphous Hf₅₃Al₂₇Si₂₀ oxide", "family": "amorphous high-κ oxides", "design": {"base": "Hf", "second": "Al", "second_percent": 27, "third": "Si", "third_percent": 20, "fourth": null, "fourth_percent": 0, "nitrogen": 0}, "nominal_atomic_percent": {"Al": 9.42, "Hf": 18.5, "O": 65.1, "Si": 6.98}, "method": "One cell of this glass, which learned potentials quenched from the melt and DFT then relaxed. One cell's values scatter about the glass's. Springs kept the hot anions from pairing. So fast a quench leaves more disorder than a real glass has, and the composition may really crystallise or unmix. VASP then calculated the cells in r²SCAN+rVV10 at one k-point, without spin. A cell counts as relaxed if no force is over 0.15 eV/Å. A learned potential proposes how the ions follow a strain or a field, and directions in which it slides are pinned. That can leave one cell's modulus a fifth too high. The moduli are Voigt's averages, an upper bound. Neighbours are counted within 1.32 times the cation's usual distance to its three nearest anions, and their means are over the cations. The mean bond length averages each kind of bond's median. The formation energy is from the elements' crystals and molecules, whose runs had their own cutoff and k-meshes, with no correction. The electrons' responses are plain r²SCAN's. The spectrum is of independent electrons on a finer mesh, with the empty bands raised by HSE06's shift. Tauc's line is fitted where α is 30,000 to 200,000 per cm, and no gap is given where it ends well below the cells' lowest transitions. The index is at 633 nm, from ε∞ in a finite field, with that spectrum's dispersion.", "check_against_measurements": {"summary": "Against measurements on dense films and bulk glasses of oxides and oxynitrides, this method's mean error, and its root-mean-square error in a change, were: density 1% low and 5% (45 cases); Young's modulus 18% low and 21% (29 cases); index 1% high and 3% (34 cases); dielectric constant κ 3% low and 37% (76 cases); Tauc gap 13% low and 23% (31 cases, and 1 with no value). Over amorphous materials of all sorts, they were 1% high and 2% for 50 bond lengths, and 1% high and 13% for 53 coordination numbers. No formation energy or thermal conductivity was compared.", "properties": {"density": {"bar": "met", "least_change_taken_as_resolved": "12%"}, "Young's modulus": {"bar": "missed, with an error in a change of 21% (23% among films), against a bar of 11% and 64% for predicting no change", "least_change_taken_as_resolved": "26%"}, "refractive index": {"bar": "missed, with an error in a change of 4.1% among films, against a bar of 3.5% and 19% for predicting no change", "least_change_taken_as_resolved": "7%"}, "dielectric constant κ": {"bar": "missed, with an error in a change of 37% (45% among films), against a bar of 15% and 90% for predicting no change", "least_change_taken_as_resolved": "57%"}, "Tauc gap": {"bar": "missed, with an error in a change of 23%, against a bar of 9% and 39% for predicting no change", "least_change_taken_as_resolved": "26%"}, "mean bond length": {"bar": "missed, with an error in a change of 2.7% among films, against a bar of 2% and 22% for predicting no change", "least_change_taken_as_resolved": "4%"}, "mean coordination number": {"bar": "missed, with an error in a change of 13% (15% among films), against a bar of 10% and 69% for predicting no change", "least_change_taken_as_resolved": "17%"}}}, "atoms_in_the_cell": {"Al": 10, "Hf": 19, "O": 67, "Si": 7}, "density_g_per_cm3": 6.434, "youngs_modulus_gpa": 119.465, "mean_coordination": 5.278, "mean_bond_length_angstrom": 1.957, "formation_energy_ev_per_atom": -3.418, "static_dielectric_constant": 11.9, "refractive_index": 1.862, "tauc_gap_ev": 5.745, "bulk_modulus_gpa": 95.27, "shear_modulus_gpa": 46.268, "electronic_dielectric_constant": 3.387, "hse06_gap_between_levels_at_gamma_ev": 5.336, "failures": [], "structure_from_the_learned_potential": {"cubic_cell_side_angstrom": 10.913, "positions_angstrom": {"Al": [[8.157, 6.406, 2.953], [0.67, 0.506, 3.544], [2.586, 9.396, 0.787], [3.72, 0.092, 3.245], [10.808, 0.06, 0.733], [5.493, 10.125, 5.045], [10.905, 5.219, 3.18], [9.689, 8.977, 3.004], [3.635, 1.079, 8.183], [2.12, 10.01, 9.208]], "Hf": [[0.913, 4.508, 10.707], [9.226, 6.378, 0.093], [5.174, 7.999, 2.301], [2.185, 10.771, 6.031], [3.113, 5.523, 1.992], [3.879, 6.843, 9.908], [10.136, 9.639, 8.605], [9.322, 6.882, 5.999], [7.081, 0.589, 7.473], [3.129, 4.598, 7.422], [9.273, 10.173, 5.655], [2.805, 1.823, 0.713], [8.925, 3.448, 7.63], [5.509, 2.994, 9.299], [5.383, 5.739, 4.713], [2.056, 7.998, 3.86], [7.99, 9.477, 0.427], [6.667, 5.798, 8.232], [0.82, 2.152, 8.633]], "O": [[4.485, 4.402, 3.362], [10.011, 10.709, 3.876], [5.117, 9.784, 3.331], [3.015, 8.253, 2.032], [9.6, 0.472, 10.374], [8.318, 2.882, 3.38], [6.804, 9.627, 8.052], [8.792, 7.668, 1.839], [0.633, 0.129, 8.749], [5.4, 1.053, 8.422], [0.341, 8.31, 3.131], [9.043, 0.191, 7.582], [8.846, 8.496, 4.549], [2.647, 6.611, 7.99], [6.86, 3.869, 7.958], [2.856, 0.783, 9.779], [7.085, 4.638, 4.827], [6.202, 3.125, 1.905], [7.181, 0.36, 0.166], [4.078, 0.267, 5.111], [7.08, 10.742, 5.572], [2.134, 4.009, 5.845], [10.765, 2.898, 6.695], [9.155, 8.466, 10.048], [9.51, 10.055, 1.589], [4.646, 6.503, 0.931], [8.483, 2.66, 0.689], [7.678, 1.973, 9.127], [2.097, 10.26, 3.846], [10.051, 3.165, 9.18], [5.391, 7.517, 8.542], [3.187, 10.256, 7.731], [5.224, 8.722, 6.03], [6.556, 6.966, 3.453], [1.6, 6.028, 3.247], [0.355, 6.747, 6.45], [1.06, 2.411, 10.665], [10.593, 5.179, 1.406], [3.223, 8.775, 10.158], [7.141, 7.201, 6.752], [2.35, 5.973, 0.046], [2.341, 3.816, 1.428], [1.768, 4.044, 8.82], [1.277, 1.593, 4.789], [1.03, 8.599, 8.358], [3.32, 10.824, 1.463], [4.816, 5.449, 6.529], [4.448, 2.638, 10.887], [3.986, 6.875, 3.763], [5.923, 2.375, 4.386], [4.068, 2.918, 7.969], [8.008, 5.064, 1.776], [0.808, 0.979, 1.894], [9.506, 6.03, 4.043], [0.121, 3.799, 4.148], [8.826, 5.36, 7.217], [10.63, 5.879, 9.842], [6.329, 8.617, 0.875], [1.054, 9.834, 0.034], [3.928, 1.847, 2.75], [9.388, 8.592, 7.064], [2.234, 8.391, 5.899], [7.97, 2.335, 6.076], [7.686, 5.921, 9.894], [2.19, 1.555, 7.18], [4.865, 5.085, 9.233], [0.262, 10.291, 6.178]], "Si": [[5.099, 2.892, 3.075], [0.861, 3.092, 5.372], [7.795, 3.447, 1.932], [7.386, 3.041, 4.726], [1.559, 7.572, 7.184], [8.274, 1.43, 10.551], [6.092, 8.378, 7.328]]}}, "structure_relaxed_by_dft": {"cubic_cell_side_angstrom": 10.836, "positions_angstrom": {"Al": [[8.075, 6.403, 2.907], [0.664, 0.482, 3.556], [2.523, 9.297, 0.791], [3.687, 0.087, 3.224], [10.738, 0.107, 0.711], [5.465, 10.078, 4.999], [10.788, 5.143, 3.142], [9.588, 8.958, 2.939], [3.666, 1.06, 8.165], [2.13, 9.912, 9.141]], "Hf": [[0.83, 4.432, 10.609], [9.135, 6.357, 0.043], [5.099, 7.938, 2.274], [2.195, 10.682, 6.008], [3.046, 5.459, 1.969], [3.852, 6.76, 9.858], [10.079, 9.557, 8.535], [9.227, 6.836, 5.924], [7.056, 0.638, 7.434], [3.156, 4.525, 7.393], [9.183, 10.109, 5.604], [2.745, 1.796, 0.741], [8.877, 3.446, 7.633], [5.506, 2.984, 9.307], [5.339, 5.727, 4.682], [2.0, 7.911, 3.851], [7.88, 9.422, 0.385], [6.602, 5.729, 8.087], [0.841, 2.111, 8.572]], "O": [[4.477, 4.377, 3.311], [9.903, 10.662, 3.831], [5.096, 9.731, 3.292], [2.956, 8.145, 2.018], [9.572, 0.495, 10.237], [8.298, 2.879, 3.36], [6.792, 9.579, 7.999], [8.677, 7.665, 1.786], [0.674, 0.1, 8.64], [5.422, 1.022, 8.488], [0.319, 8.29, 3.05], [9.001, 0.206, 7.537], [8.749, 8.444, 4.476], [2.632, 6.518, 7.943], [6.784, 3.796, 7.844], [2.834, 0.777, 9.727], [7.046, 4.63, 4.811], [6.183, 3.035, 1.866], [7.138, 0.421, 0.153], [4.054, 0.291, 5.075], [7.037, 10.698, 5.533], [2.141, 3.99, 5.806], [10.707, 2.857, 6.692], [9.048, 8.398, 9.95], [9.404, 10.042, 1.534], [4.616, 6.415, 0.938], [8.501, 2.675, 0.693], [7.709, 2.024, 9.058], [2.087, 10.163, 3.839], [10.056, 3.279, 9.182], [5.358, 7.462, 8.483], [3.224, 10.172, 7.695], [5.17, 8.685, 5.985], [6.486, 6.947, 3.43], [1.539, 5.962, 3.232], [0.352, 6.679, 6.353], [0.976, 2.307, 10.62], [10.457, 5.131, 1.378], [3.195, 8.688, 10.101], [7.085, 7.175, 6.654], [2.31, 5.892, 0.049], [2.22, 3.76, 1.449], [1.838, 3.948, 8.812], [1.291, 1.569, 4.785], [1.032, 8.507, 8.3], [3.284, 10.714, 1.458], [4.837, 5.408, 6.52], [4.349, 2.696, 0.005], [3.91, 6.82, 3.763], [5.902, 2.361, 4.367], [4.124, 2.862, 7.912], [7.892, 5.057, 1.756], [0.828, 0.959, 1.912], [9.419, 5.991, 3.98], [0.084, 3.749, 4.145], [8.733, 5.336, 7.167], [10.581, 5.906, 9.746], [6.212, 8.578, 0.823], [1.013, 9.752, 0.017], [3.884, 1.833, 2.743], [9.326, 8.527, 6.995], [2.244, 8.322, 5.879], [7.976, 2.32, 6.036], [7.614, 5.801, 9.785], [2.23, 1.554, 7.147], [4.82, 5.024, 9.164], [0.261, 10.21, 6.113]], "Si": [[5.075, 2.861, 3.049], [0.868, 3.064, 5.354], [7.758, 3.438, 1.92], [7.366, 3.035, 4.707], [1.552, 7.477, 7.13], [8.269, 1.455, 10.48], [6.046, 8.343, 7.281]]}}, "run_times": ["melt and quench on the learned potential PET-MAD-S 1.6 (with VASP's single points, to correct its pressure), 6 runs (98 to 103 atoms): 4,706 to 5,790 s each on 4 vCPUs (AMD EPYC).", "r²SCAN+rVV10 relaxation in VASP, 6 runs (98 to 103 atoms): 281 to 728 s each on 16 vCPUs (AMD EPYC, Intel Xeon).", "r²SCAN response to a field in VASP, 4 runs (98 to 103 atoms): 677 to 1,993 s each on 16 vCPUs (AMD EPYC, Intel Xeon).", "r²SCAN+rVV10 force constants in VASP, 4 runs (98 to 103 atoms): 549 to 813 s each on 16 vCPUs (AMD EPYC).", "r²SCAN+rVV10 elastic constants in VASP, 6 runs (98 to 103 atoms): 676 to 1,325 s each on 16 vCPUs (AMD EPYC, Intel Xeon).", "HSE06 levels in VASP, 4 runs (98 to 103 atoms): 119 to 255 s each on 16 vCPUs (AMD EPYC, Intel Xeon).", "r²SCAN optical spectrum in VASP, 4 runs (98 to 103 atoms): 538 to 750 s each on 16 vCPUs (AMD EPYC)."]}